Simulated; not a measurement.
{"formula": "HfZr3P4", "space_group": "Pm-3m", "property": "plasma frequency and Fermi velocity", "method": {"name": "r²SCAN", "program": "The DFT code and BoltzTraP2 26.3.1", "known_error": "In our tests on 28 metals, its plasma frequencies missed the measured ones by 13% in the median and were mostly too high, most of all in the magnets Fe and FeSn, at 1.7 and 2.6 times the measured."}, "notes": ["BoltzTraP2 interpolated the bands from 146 irreducible k-points. The sums over the Fermi surface are at 300 K, without spin–orbit coupling. The plasma frequency is Drude's, unscreened. All electrons are taken to have one mean free path λ, which isn't calculated. Correlations that make electrons heavier are left out."], "values": {"plasma_frequency_eV": 6.56, "rms_fermi_velocity_1e5_m_per_s": 8.19, "resistivity_times_mean_free_path_1e-16_ohm_m2": 9.71}, "structure": {"cell": {"a": 5.274}, "sites": [["Hf", "1a", 0, 0, 0], ["Zr", "3c", 0, 0.5, 0.5], ["P", "1b", 0.5, 0.5, 0.5], ["P", "3d", 0.5, 0, 0]], "relaxed_in": "r²SCAN", "starting_structure": "a calculated one from the Alexandria database"}, "ground_state": {"method": "r²SCAN", "program": "dft", "energy_above_hull_meV_per_atom": 57, "magnetic_order": "none"}, "notes_on_the_results": {"notes": ["On their own k-mesh, these sums have 0.45 states per eV and atom at the Fermi level.", "The remaining notes are on the crystal's structure and ground state.", "Another structure of this formula, one from OQMD in space group P3m1, lies 56 meV per atom below the crystal."]}, "run_times": {"this_property": ["r²SCAN single point with band energies, 3 runs (8 atoms, 500 k-points): from 11 s (bands at 28 k-points) to 17 s (bands at 146 k-points) on 4 vCPUs (Intel Xeon), summing to 42 s.", "r²SCAN single point with band energies, 2 runs (8 atoms, 500 k-points, bands at 320 k-points): 7 to 14 s each on 16 vCPUs.", "BoltzTraP2, band interpolation and Boltzmann transport, 3 runs (8 atoms, 8 bands): from 15 s (70 irreducible k-points) to 16 s (146 irreducible k-points) on 4 vCPUs (Intel Xeon), summing to 47 s.", "Together these used 12 vCPU-minutes."]}}